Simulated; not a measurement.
{"formula": "VFeCoSi", "space_group": "F-43m", "property": "magnetic ground state among collinear orders", "method": {"name": "r²SCAN", "program": "dft", "known_error": "On metals of V to Ni other than oxides and halides in our tests, it told rightly whether a magnet has a net moment or is an antiferromagnet in 82 of 96, made strong magnets' net moments 14% too large on average, and gave moments to 13 of 22 that have no magnetic order. Its competing phases and elements may have used any of our builds. Put on one zero, their energies agreed within 0.13 meV per atom in nine of ten, but about one magnetic run in fifty ended in another state."}, "notes": ["The moments are spins alone, and a site's is that within a sphere whose radius is about 0.4 of its atom's shortest bond.", "The polarisation is averaged over about 0.1 eV.", "Moments that are too large can reverse the polarisation's sign, as they do in iron.", "r²SCAN puts the magnetic metals Cr, Fe and Co too low in energy beside many of their compounds, so one that has been made can seem unstable, most of all where that element is among its competing phases.", "In our tests r²SCAN made most magnetic metals' net moments too large, a few by over half. A weak moment can be several times too large, and even a large one may not be real."], "caution": "Some of these results are doubtful; see the notes after them.", "values": {"magnetic_order": "ferromagnetic", "kind_of_order_is_decided_in_this_method": true, "net_moment_μB_per_formula_unit": 1.98, "magnetisation_T": 0.52, "site_moments_μB": {"Fe": 0.89, "Co": 1.26}, "spin_polarisation_at_fermi_level_percent": 89, "list_of_orders": [{"order": "parallel spins", "energy_meV_per_magnetic_atom": 0}, {"order": "spins opposed in 1/6 of the Co–Fe pairs at 2.81 Å (1.1 μB on Fe)", "energy_meV_per_magnetic_atom": 39}, {"order": "spins opposed in 1/4 of the Co–Fe pairs at 2.81 Å (0.3 to 1.1 μB on Fe)", "energy_meV_per_magnetic_atom": 63}, {"order": "Fe opposed to V and Co (spins opposed in all of the Fe–V pairs at 2.43 Å and all of the Co–Fe pairs at 2.81 Å) (0.7 μB on V, 1.4 μB on Fe and 0.8 μB on Co)", "energy_meV_per_magnetic_atom": 269}]}, "measured": ["Measured on VFeCoSi (alloy, Fm-3m): saturation moment per atom 0.525 μB (film, 10 K, saturation magnetisation)."], "structure": {"cell": {"a": 5.616}, "sites": [["V", "4a", 0, 0, 0], ["Fe", "4c", 0.25, 0.25, 0.25], ["Co", "4d", 0.75, 0.75, 0.75], ["Si", "4b", 0.5, 0.5, 0.5]], "relaxed_in": "r²SCAN", "starting_structure": "a calculated one from the Materials Project"}, "ground_state": {"method": "r²SCAN", "program": "dft", "energy_above_hull_meV_per_atom": 33}, "notes_on_the_results": {"notes": ["By their coarse meshes of k-points, the list's energies can be several meV off.", "This is the lowest state found from 15 collinear starts. The list's distances and energies, per Fe or Co atom, are from rougher runs with fewer k-points, on the structure relaxed from parallel spins. With the two compared states relaxed and with the full k-points, the best other state of short period (spins opposed in 1/3 of the Co–Fe pairs at 2.81 Å) lies 64 meV per Fe or Co atom higher. An order that turns over less often, as with two layers up and two down, or unevenly, as with one spin in four, lies closer to parallel spins, at +29 meV per Fe or Co atom with the full k-points, but isn't counted as the best other state. The list leaves out further states, from +83 up.", "It isn't a half-metal: the minority spin has a gap of 0.16 eV, but the Fermi level lies 0.19 eV above it."]}}